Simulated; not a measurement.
{"formula": "Al2BiSb", "space_group": "I-42d", "property": "point defect", "of": {"defect": "Sb on Bi's site"}, "method": {"name": "r²SCAN+rVV10 supercell at one k-point, searched from several starting structures in PBEsol, corrected for its size, and set against HSE06's band edges", "program": "VASP 6.6.1, with our DFT code for the band edges and the permittivity, and pydefect 0.10.1 for the correction"}, "notes": ["Charges from +2 to −2 were calculated, in a supercell of 48 atoms whose images lie 11.7 Å apart. There, at one mean-value k-point, away from Γ, VASP relaxed 14 defect structures with PBEsol, and then, with r²SCAN+rVV10, the best at each charge that the defect held. A relaxation stops, often at its first step in the second functional, once it is predicted to gain under 4 meV more in the first or 8 meV in the second, and that gain is counted. One that runs out of steps may have up to 50 meV left. The size correction (after Kumagai and Oba) uses a static permittivity of 13.4.", "An electron that might trap itself beside it wasn't sought. Only the nearest neighbours are listed, so longer bonds may be left out.", "The remaining notes are on the crystal's structure and ground state.", "The ground state's two gaps alone don't show whether spin–orbit coupling has inverted the bands.", "Without spin–orbit coupling, the gap in r²SCAN+rVV10 of a compound of Pb, Bi or Po can be far wider than the real one, as it is in PbTe and Bi₂Te₃.", "With spin–orbit coupling a gap in r²SCAN+rVV10 is usually too narrow, unless the bands are inverted, so it needn't be nearer the real one than the gap without."], "caution": "Some of these results are doubtful; see the notes after them.", "values": {"host_band_gap_eV": 1.26, "stable_charges": [0], "transition_levels": [], "formation_energy_with_fermi_level_at_valence_band_top_eV": {"0": -0.21}, "formation_energy_with_fermi_level_in_mid_gap_eV": -0.21, "growth_for_these_energies": {"favours_the_defect": "most", "chemical_potentials_from_elements_at_0_K_eV": {"Sb": -0.47, "Bi": 0.0}, "in_equilibrium_with": ["the phases into which the crystal would decompose, in its place", "elemental Al", "elemental Bi", "solid AlSb from the Materials Project"]}}, "structure": {"cell": {"a": 6.247, "c": 12.489}, "sites": [["Al", "8d", 0.2591, 0.25, 0.125], ["Bi", "4a", 0, 0, 0], ["Sb", "4b", 0, 0, 0.5]], "relaxed_in": "r²SCAN+rVV10", "starting_structure": "a calculated one from the Alexandria database"}, "ground_state": {"method": "r²SCAN+rVV10", "program": "our DFT code", "energy_above_hull_meV_per_atom": 14, "magnetic_order": "none"}, "notes_on_the_results": {"notes": ["Its formation energy is below zero at every Fermi level, so either the crystal takes up this defect in bulk, or a competing phase that would limit it isn't listed.", "Aligned by the mean electrostatic potential, HSE06's valence-band top lies 0.19 eV below r²SCAN+rVV10's, and its conduction-band bottom 0.01 eV below r²SCAN+rVV10's, whose gap is 1.08 eV with the supercell's settings. These values leave out spin–orbit coupling, which narrows the ground state's gap by 0.39 eV. Unless it is said below, a deep level stays put while those edges move, so its depth changes by that edge's shift.", "The defect is neutral at every Fermi level, with no level in the gap.", "At a charge of 0, it has 4 Al at 2.68 Å, where Bi had 4 Al at 2.74 Å.", "These energies put the crystal 14 meV per atom above its competing phases of other formulas, which is within the functional's error, so it is taken as level with them, which narrows the chemical potentials' range or fixes them."], "on_the_method": {"known_error": "This sort of defect wasn't checked systematically, but donors' levels deeper than 0.1 eV were 0.4 eV from measured ones on average, and anion vacancies' 0.6 eV; formation energies were 0.5 eV off for Schottky and Frenkel pairs, nearly all in halides, and a like calculation of neutral oxygen vacancies was 0.8 eV off."}}, "run_times": {"this_property": ["Our DFT code, r²SCAN single point, 2 runs (8 atoms): 5 s (36 k-points) and 8 s (147 k-points) on 4 vCPUs (AMD EPYC).", "Our DFT code, r²SCAN single point with band energies, 2 runs (8 atoms, 36 k-points): 6 s (bands at 14 k-points) and 10 s (bands at 49 k-points) on 4 vCPUs (AMD EPYC).", "Our DFT code, HSE06 single point with band energies (8 atoms, 75 k-points, bands at 3 k-points): 60 s on 16 vCPUs (AMD EPYC).", "Our DFT code, r²SCAN single point with band energies (8 atoms, 75 k-points, bands at 4 k-points): 6 s on 4 vCPUs (AMD EPYC).", "Our DFT code, r²SCAN DFPT Γ-point phonons, permittivity and Born charges with their ground state (8 atoms, 5×5×5 k-mesh, 9×9×9 k-mesh for the density and further k-points of its own for the field's response): 75 s on 16 vCPUs (AMD EPYC).", "pydefect, finite-size charge corrections, 11 runs: 2 to 3 s each on 4 vCPUs, summing to 27 s.", "Its runs, timed or not, include those on the perfect crystal, and any on an element, but not those behind its hull of competing phases."]}}